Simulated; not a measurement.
{"material": "amorphous Sb₃₇Ge₃₂Te₃₁", "family": "selector and phase-change alloys", "design": {"base": "Ge", "second": "Sb", "second_percent": 37, "third": "Te", "third_percent": 31, "fourth": null, "fourth_percent": 0}, "nominal_atomic_percent": {"Ge": 32.0, "Sb": 37.0, "Te": 31.0}, "method": "One cell of this glass, which learned potentials quenched from the melt and DFT then relaxed. One cell's values scatter about the glass's. The melts were cooled under a load, which was chosen to bring six trial glasses near their measured densities. So fast a quench leaves more disorder than a real glass has, and the composition may really crystallise or unmix. VASP then calculated the cells in r²SCAN+rVV10 at one k-point, without spin. A cell counts as relaxed if no force is over 0.15 eV/Å. A learned potential proposes how the ions follow a strain or a field, and directions in which it slides are pinned. That can leave one cell's modulus a fifth too high. The moduli are Voigt's averages, an upper bound. Neighbours are counted within 0.4 Å of the sum of their covalent radii but not across four-membered rings, and their means are over the atoms. The mean bond length averages each kind of bond's median. The formation energy is from the elements' crystals and molecules, whose runs had their own cutoff and k-meshes, with no correction. The electrons' responses are plain r²SCAN's. The spectrum is of independent electrons on a finer mesh, with the empty bands raised by HSE06's shift. Tauc's line is fitted where α is 100,000 to 400,000 per cm. The index is at 1550 nm, from that spectrum alone. The index leaves out the defects' absorption, below the Tauc gap or under 0.25 eV in r²SCAN. A nearly gapless cell's index can be a fifth from the others'.", "check_against_measurements": {"summary": "Against measurements on chalcogenide films and glasses, this method's mean error, and its root-mean-square error in a change, were: density 3% low and 4% (32 cases, and 1 with no value); Young's modulus 14% low and 20% (32 cases); index 7% high and 11% (18 cases); dielectric constant κ 4% high and 24% (8 cases, and 2 with no value); Tauc gap 22% low and 29% (27 cases). Over amorphous materials of all sorts, they were 1% high and 2% for 50 bond lengths, and 1% high and 13% for 53 coordination numbers. Between like materials the Tauc gap did no better than predicting no change. There were too few cases to judge dielectric constant κ. No formation energy or thermal conductivity was compared.", "properties": {"density": {"bar": "met", "least_change_taken_as_resolved": "10%"}, "Young's modulus": {"bar": "missed, with an error in a change of 20%, against a bar of 13% and 44% for predicting no change", "least_change_taken_as_resolved": "22%"}, "refractive index": {"bar": "missed, with an error in a change of 11%, against a bar of 3.5% and 22% for predicting no change", "least_change_taken_as_resolved": "13%"}, "mean bond length": {"bar": "missed, with an error in a change of 2.7% among films, against a bar of 2% and 22% for predicting no change", "least_change_taken_as_resolved": "4%"}, "mean coordination number": {"bar": "missed, with an error in a change of 13% (15% among films), against a bar of 10% and 69% for predicting no change", "least_change_taken_as_resolved": "17%"}}, "failed": {"Tauc gap, between like materials": "an error in a change of 29%, against a bar of 9% and 24% for predicting no change"}}, "atoms_in_the_cell": {"Ge": 33, "Sb": 38, "Te": 32}, "density_g_per_cm3": 5.675, "youngs_modulus_gpa": 26.042, "mean_coordination": 3.068, "mean_bond_length_angstrom": 2.737, "formation_energy_ev_per_atom": 0.099, "refractive_index": 5.104, "tauc_gap_ev": 0.511, "bulk_modulus_gpa": 22.228, "shear_modulus_gpa": 9.98, "hse06_gap_between_levels_at_gamma_ev": 0.593, "failures": ["It gave no response to a field. The electrons didn't reach self-consistency."], "structure_from_the_learned_potential": {"cubic_cell_side_angstrom": 14.69, "positions_angstrom": {"Ge": [[4.489, 11.463, 11.297], [13.899, 6.472, 10.574], [2.082, 8.869, 9.156], [14.072, 14.435, 3.365], [10.072, 5.129, 6.107], [3.808, 6.483, 4.221], [10.811, 11.114, 12.345], [5.846, 2.521, 1.783], [10.637, 12.795, 10.541], [0.696, 12.271, 7.813], [5.478, 12.647, 13.283], [4.161, 12.925, 5.677], [12.695, 13.675, 5.247], [2.614, 7.705, 11.379], [5.497, 4.659, 10.423], [7.816, 13.121, 12.86], [13.611, 3.472, 6.973], [6.099, 3.818, 14.333], [14.547, 7.103, 4.549], [7.627, 6.497, 2.215], [2.718, 13.695, 7.594], [5.488, 11.38, 0.736], [3.417, 13.954, 3.443], [13.339, 13.718, 7.625], [7.027, 6.555, 9.574], [3.674, 5.45, 11.855], [8.464, 10.776, 12.781], [2.224, 13.771, 0.068], [5.028, 0.192, 1.676], [13.316, 13.975, 13.259], [12.134, 14.582, 11.228], [8.013, 5.292, 0.072], [11.981, 5.394, 14.052]], "Sb": [[11.162, 2.655, 5.891], [3.663, 10.282, 5.375], [14.572, 9.667, 13.782], [12.812, 8.356, 8.246], [13.251, 1.228, 9.205], [8.243, 2.176, 2.902], [6.09, 7.916, 12.928], [11.547, 12.451, 14.584], [14.264, 12.222, 1.937], [2.516, 11.873, 1.978], [4.386, 9.899, 8.209], [10.259, 14.377, 4.364], [1.558, 1.177, 3.826], [7.944, 8.408, 6.487], [1.952, 2.077, 9.929], [11.082, 9.19, 6.014], [12.386, 9.046, 11.89], [4.036, 3.448, 8.497], [9.413, 14.497, 14.508], [5.827, 4.21, 5.671], [12.122, 5.587, 7.883], [8.136, 4.75, 4.093], [12.211, 1.105, 2.055], [10.983, 7.932, 14.192], [4.344, 0.242, 13.763], [0.813, 7.522, 7.189], [12.664, 11.171, 4.262], [13.522, 1.726, 14.28], [6.766, 9.948, 10.902], [8.467, 10.245, 8.616], [12.458, 3.885, 3.002], [3.735, 14.387, 10.008], [8.544, 14.489, 6.672], [11.481, 6.884, 4.407], [10.498, 4.46, 9.942], [10.501, 1.867, 8.594], [6.556, 12.418, 6.893], [7.468, 9.553, 0.227]], "Te": [[6.581, 1.345, 5.192], [1.51, 1.147, 6.787], [5.759, 1.165, 8.693], [12.861, 4.251, 11.716], [8.008, 4.576, 7.955], [4.071, 3.771, 3.299], [10.06, 11.785, 3.251], [4.266, 5.689, 14.432], [6.806, 10.439, 4.871], [0.73, 10.558, 5.831], [8.214, 13.738, 10.359], [1.122, 5.258, 8.999], [10.135, 3.876, 0.628], [9.608, 8.13, 2.653], [2.068, 3.462, 12.398], [5.199, 7.244, 7.555], [11.257, 12.149, 8.111], [1.809, 7.538, 2.794], [0.614, 6.987, 12.97], [14.052, 5.002, 0.913], [0.138, 4.4, 4.694], [0.954, 13.033, 12.628], [9.993, 8.147, 9.735], [0.469, 10.78, 9.945], [8.667, 6.423, 12.517], [1.448, 1.498, 0.814], [10.615, 1.545, 12.538], [13.069, 8.804, 1.278], [7.007, 13.204, 2.05], [3.527, 9.571, 13.055], [6.424, 2.733, 11.961], [5.488, 7.888, 2.669]]}}, "structure_relaxed_by_dft": {"cubic_cell_side_angstrom": 14.812, "positions_angstrom": {"Ge": [[4.681, 11.553, 11.292], [13.995, 6.667, 10.791], [2.062, 8.945, 9.191], [14.209, 0.003, 3.44], [10.156, 5.122, 6.251], [3.745, 6.565, 4.226], [10.874, 11.313, 12.439], [5.778, 2.435, 1.699], [10.724, 13.002, 10.612], [0.741, 12.386, 7.783], [5.521, 12.57, 13.47], [4.251, 12.999, 5.717], [12.814, 13.825, 5.219], [2.642, 7.796, 11.407], [5.564, 4.712, 10.469], [7.829, 13.186, 12.961], [13.612, 3.322, 6.907], [6.122, 3.819, 14.439], [14.565, 7.164, 4.609], [7.631, 6.476, 2.314], [2.768, 13.847, 7.574], [5.514, 11.395, 0.894], [3.408, 13.988, 3.465], [13.443, 13.784, 7.619], [7.009, 6.586, 9.349], [3.749, 5.556, 11.901], [8.522, 10.835, 12.897], [2.201, 13.78, 0.049], [5.047, 0.052, 1.7], [13.333, 14.147, 13.371], [12.256, 14.795, 11.276], [8.01, 5.318, 0.129], [11.997, 5.589, 14.157]], "Sb": [[11.138, 2.603, 5.909], [3.787, 10.333, 5.496], [14.776, 9.919, 13.986], [12.823, 8.262, 8.365], [13.489, 1.181, 9.2], [8.23, 2.121, 2.755], [6.199, 8.04, 13.256], [11.513, 12.656, 14.694], [14.331, 12.625, 1.938], [2.329, 11.95, 2.03], [4.469, 9.724, 8.283], [10.317, 14.411, 4.282], [1.707, 1.269, 3.839], [8.444, 8.508, 6.883], [2.016, 1.999, 10.157], [11.218, 9.269, 6.107], [12.585, 9.325, 12.011], [3.929, 3.558, 8.618], [9.393, 14.687, 14.547], [5.906, 4.063, 5.638], [12.232, 5.469, 7.974], [8.235, 4.64, 4.109], [12.31, 1.284, 2.033], [11.062, 8.166, 14.246], [4.374, 0.067, 13.883], [0.752, 7.497, 7.294], [12.942, 11.303, 4.12], [13.671, 1.802, 14.379], [6.854, 9.866, 10.997], [8.918, 10.254, 9.089], [12.516, 4.054, 2.972], [3.945, 14.493, 9.962], [8.595, 14.668, 6.642], [11.455, 6.891, 4.531], [10.552, 4.415, 10.04], [10.69, 1.799, 8.674], [6.603, 12.575, 7.029], [7.596, 9.716, 0.347]], "Te": [[6.634, 1.259, 5.037], [1.61, 1.223, 6.764], [5.788, 1.315, 8.611], [12.917, 4.422, 11.889], [8.081, 4.431, 7.971], [4.154, 3.846, 3.272], [10.288, 11.789, 3.208], [4.35, 5.797, 14.502], [7.103, 10.435, 5.234], [0.898, 10.59, 5.861], [8.238, 13.871, 10.479], [0.929, 5.286, 9.18], [10.227, 3.965, 0.514], [9.653, 8.123, 2.673], [2.157, 3.565, 12.519], [4.815, 6.971, 7.7], [11.307, 12.294, 8.154], [1.736, 7.677, 2.866], [0.671, 7.188, 13.09], [14.089, 5.17, 0.909], [0.054, 4.436, 4.676], [0.845, 13.154, 12.735], [10.198, 7.999, 10.16], [0.567, 10.954, 9.974], [8.562, 6.435, 12.655], [1.444, 1.422, 0.718], [10.661, 1.605, 12.574], [13.082, 9.009, 1.243], [7.154, 13.326, 2.005], [3.508, 9.745, 12.976], [6.446, 2.759, 12.066], [5.515, 7.954, 2.753]]}}, "run_times": ["melt and quench on a learned NEP in LAMMPS, and an anneal on PET-MAD-S 1.6, 6 runs (97 to 103 atoms): 1,088 to 2,342 s each on 4 vCPUs (AMD EPYC).", "r²SCAN+rVV10 relaxation in VASP, 6 runs (97 to 103 atoms): 680 to 4,116 s each on 16 vCPUs (AMD EPYC, Intel Xeon).", "a step, with no result, 4 runs: 81 to 4,896 s each on 16 vCPUs (AMD EPYC, Intel Xeon).", "r²SCAN+rVV10 elastic constants in VASP, 6 runs (97 to 103 atoms): 747 to 1,339 s each on 16 vCPUs (AMD EPYC).", "HSE06 levels in VASP, 4 runs (97 to 103 atoms): 156 to 261 s each on 16 vCPUs (AMD EPYC, Intel Xeon).", "r²SCAN optical spectrum in VASP, 4 runs (97 to 103 atoms): 524 to 937 s each on 16 vCPUs (AMD EPYC)."]}